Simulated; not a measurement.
{"material": "amorphous SiO₂/largely crystalline HfO₂ with an oxide layer of 75% Ta and 25% Pr", "family": "dipole layers between amorphous silica and largely crystalline hafnia", "design": {"dopant": "Pr", "codopant": "Ta", "share": 75}, "added_cations_1e14_per_cm2": {"Pr": 1.81, "Ta": 5.44}, "method": "Learned potentials made this structure. NEP89 quenched the two films, and PET-MAD relaxed them, and then, with every mass set to 25 u, melted the middle of the stack at 5000 K, held it at 3200 K for 4.5 ps, cooled it to 1400 K in 9 ps and then to 100 K, and relaxed it. r²SCAN in our DFT code at 500 eV (PAW, Γ point, dipole correction) then relaxed it for up to 12 steps, towards 0.12 eV/Å. Atoms tagged 0 stayed where the potentials put them, and those tagged 2 moved as one body. The undoped stacks' and crystalline oxides' values were calculated beforehand in our DFT code, with the same PAW files. A threshold shift is the vacuum step of a blank, which is the same stack with a layer of HfO₂, less this stack's. The learned potential is poor for open 4f shells, so it melted La in place of Pr, and only the DFT relaxation tells the two apart. There Pr is trivalent, with its 4f electrons held in the core, so their levels are left out of the gap.", "check_against_measurements": "This method missed its check: for six elements, differences between mean shifts were 0.32 V off, where 0.25 was allowed and predicting no change gives 0.44. That supports a large change's direction, and not its size. The other quantities are unchecked. No measured shift was compared for Pr.", "limits": "There is no silicon channel, gate metal or fixed charge, and the layer was put at the interface by hand. The potentials have no explicit long-range electrostatics. PET-MAD's energies favour large dipoles more than r²SCAN's do, so it probably exaggerates differences between layers. The slab's free faces can set its gap. The melt's height is fixed by an assumed volume for each oxide, which the added thickness mostly repeats.", "note": "This is one small glass. Its step scatters from glass to glass by 0.6 to 1.2 V, depending on the layer, so only the mean of many is a prediction. A state's shares are as our DFT code divides it among the atoms, and another division would give other shares.", "caution": "Some of these results are doubtful; see the notes after them.", "zero_of_the_shifts": "The blank only adds HfO₂ to HfO₂, which should shift nothing, yet its vacuum step lies 0.26 ± 0.05 V from that of the stack with no layer, for an unknown cause. So the zero of these shifts is unsure by about that much, and those from the blank were mostly more negative than the measured ones. This layer's mean shift is negative from the blank and positive from the stack with no layer, so the calculation doesn't show which way it moves a threshold.", "threshold_shift_of_all_cells_V": {"mean": -0.26, "standard_error": 0.074, "cells": 127, "mean_from_the_stack_with_no_layer": 0.009}, "r2SCAN": {"vacuum_step_hafnia_less_silica_eV": -0.531, "slab_gap_eV": 3.422, "highest_filled_state_shares": {"Si": 0.0, "O": 0.96, "Hf": 0.04, "Ta": 0.0, "Pr": 0.0}, "lowest_empty_state_shares": {"Si": 0.01, "O": 0.38, "Hf": 0.06, "Ta": 0.54, "Pr": 0.01}, "threshold_shift_V": -1.561, "largest_force_left_eV_per_angstrom": 0.155, "dopants": {"Pr": {"effective_coordination_number": 6.35, "oxygen_bond_angstrom": 2.466, "share_of_its_oxygens_on_Si": 0.15, "share_of_its_oxygens_on_Hf": 0.69}, "Ta": {"effective_coordination_number": 4.73, "oxygen_bond_angstrom": 1.916, "share_of_its_oxygens_on_Si": 0.36, "share_of_its_oxygens_on_Hf": 0.52}}, "Si_O_Si_bridges": 42, "oxygens_on_one_Si": 12, "O_O_bonds": 0}, "structure_from_the_learned_potentials": {"cell_angstrom": [10.5, 10.5, 30.0], "elements": "Si O Si Si Si O O O O Si O O Si O O O O O Si O O Si O O Si Si O Si O Si O O O O Si O O Si O Si O O O Si Si O Si Si Si O Si O O O Si O O O O O O O O Si O O O O O Si O O O Hf Hf Hf Hf Hf Hf O Hf O Hf O O O O O Hf Hf O O O O Hf O O O Hf O O O O O Hf O O O O Hf Hf Hf Hf O O O O O O O O Hf O Hf O O O Hf O O O O Hf O O O O Hf O Hf O O Hf O O O O O Ta Ta O O Ta Pr O Ta O O O O O Ta O O Pr O O Ta O O", "tags": "11110110001110111110001100100110001001000111100100111100011001000011011112122121111121212221122221111212121121221211221111211221112211222222122211111111111111111111111111", "positions_angstrom": [[9.28, 8.553, 12.094], [9.796, 10.028, 11.724], [4.23, 8.256, 13.663], [2.465, 7.539, 9.756], [8.864, 7.868, 6.593], [0.469, 2.701, 14.955], [1.907, 6.761, 11.096], [5.533, 2.681, 6.931], [7.373, 4.471, 6.291], [2.384, 2.802, 9.146], [2.431, 1.333, 14.235], [9.289, 4.052, 10.549], [5.327, 4.628, 12.023], [10.433, 10.126, 8.822], [5.209, 10.289, 10.742], [8.733, 1.245, 9.984], [8.463, 8.066, 10.802], [3.307, 1.696, 9.948], [7.577, 7.48, 9.572], [9.747, 3.645, 5.642], [7.304, 3.575, 8.735], [9.928, 2.061, 6.022], [4.682, 9.728, 14.298], [10.355, 0.206, 14.518], [4.35, 5.27, 9.051], [6.373, 3.944, 7.441], [3.324, 8.815, 10.282], [0.784, 9.171, 7.809], [3.167, 4.187, 8.931], [1.542, 7.102, 12.692], [0.632, 4.207, 12.512], [6.188, 0.344, 5.912], [8.029, 0.079, 7.757], [1.421, 7.861, 8.495], [0.08, 3.388, 11.266], [2.064, 2.247, 7.683], [4.922, 0.519, 8.264], [6.392, 1.975, 11.852], [10.311, 8.581, 6.672], [8.949, 4.845, 6.423], [3.718, 6.763, 9.13], [2.673, 8.134, 13.251], [10.1, 8.234, 16.024], [8.476, 4.57, 9.272], [4.768, 1.006, 9.784], [1.906, 10.106, 7.126], [2.13, 1.106, 6.55], [9.101, 0.94, 11.522], [5.07, 1.144, 6.764], [5.334, 5.141, 7.782], [4.908, 8.716, 10.741], [5.037, 8.148, 12.25], [5.869, 2.062, 10.324], [7.681, 5.89, 9.734], [7.746, 10.481, 6.152], [3.649, 1.097, 5.966], [9.071, 6.394, 5.918], [5.099, 5.04, 10.481], [5.701, 5.718, 13.092], [9.815, 1.931, 7.651], [0.899, 1.515, 5.551], [5.197, 1.373, 12.816], [9.45, 4.824, 7.98], [9.256, 0.728, 8.59], [8.181, 7.773, 8.078], [7.981, 8.925, 5.712], [6.55, 3.532, 12.232], [7.672, 1.092, 12.26], [8.751, 1.072, 5.434], [1.037, 1.192, 15.147], [6.05, 8.006, 9.801], [1.112, 3.074, 10.07], [1.678, 7.544, 20.914], [6.943, 9.362, 24.136], [5.971, 5.962, 19.266], [8.693, 6.778, 23.038], [5.191, 1.526, 23.035], [3.396, 2.768, 20.394], [5.191, 6.776, 23.039], [0.058, 7.697, 12.514], [6.827, 3.044, 20.473], [3.753, 1.614, 18.818], [8.97, 4.177, 17.844], [4.776, 7.351, 14.934], [1.69, 0.157, 24.506], [8.588, 2.081, 20.95], [10.446, 5.369, 22.558], [2.698, 4.009, 18.938], [10.442, 9.365, 24.137], [1.691, 6.776, 23.042], [10.438, 0.119, 22.553], [3.054, 9.277, 18.839], [10.089, 7.908, 18.68], [3.44, 0.114, 22.551], [10.442, 4.112, 24.139], [6.943, 2.639, 22.747], [1.689, 2.963, 24.563], [5.109, 4.221, 19.943], [10.372, 8.531, 20.61], [1.592, 1.909, 20.833], [8.64, 7.584, 21.008], [8.693, 8.214, 24.564], [0.688, 10.082, 19.423], [5.191, 0.155, 24.508], [7.182, 9.11, 20.616], [10.443, 7.895, 22.747], [9.426, 2.035, 18.388], [0.061, 4.615, 19.004], [8.69, 0.155, 24.512], [3.59, 7.995, 20.367], [8.693, 1.527, 23.037], [3.442, 9.362, 24.136], [7.712, 1.217, 17.434], [1.692, 8.216, 24.566], [5.076, 9.427, 20.482], [1.316, 0.501, 16.583], [6.944, 0.112, 22.552], [3.441, 7.888, 22.75], [8.847, 9.922, 17.196], [4.122, 6.796, 18.838], [5.538, 0.716, 16.788], [4.814, 10.41, 18.698], [10.441, 2.647, 22.744], [1.329, 9.151, 17.543], [0.26, 4.742, 16.449], [6.943, 7.889, 22.748], [8.689, 5.405, 24.509], [3.729, 7.027, 16.827], [8.956, 10.066, 20.513], [6.866, 10.321, 18.959], [5.192, 2.963, 24.561], [3.438, 5.362, 22.556], [10.237, 1.239, 20.056], [5.189, 1.877, 20.998], [6.939, 5.363, 22.553], [3.441, 2.64, 22.748], [5.19, 5.404, 24.511], [3.44, 4.111, 24.139], [8.693, 2.963, 24.565], [1.689, 1.528, 23.033], [6.531, 2.286, 18.694], [5.192, 8.214, 24.562], [6.942, 4.111, 24.137], [1.692, 5.406, 24.518], [7.841, 3.083, 16.568], [10.162, 2.014, 12.005], [4.75, 3.119, 15.058], [5.087, 8.793, 17.257], [1.516, 5.116, 17.905], [3.908, 2.378, 13.667], [9.036, 5.066, 14.261], [5.318, 6.932, 20.956], [9.038, 9.524, 15.123], [4.679, 3.375, 17.379], [5.653, 5.609, 17.203], [8.591, 7.856, 17.564], [1.77, 6.946, 17.96], [8.488, 6.053, 17.056], [7.212, 7.704, 18.887], [2.593, 8.516, 16.199], [1.425, 6.04, 13.933], [5.863, 9.604, 15.761], [3.016, 5.107, 16.56], [8.43, 8.682, 13.486], [6.84, 5.755, 15.032], [3.892, 3.817, 12.464], [7.473, 0.24, 15.342], [0.242, 4.57, 14.413], [7.346, 8.225, 15.861], [7.653, 4.652, 19.357]]}, "structure_after_r2SCAN": {"cell_angstrom": [10.5, 10.5, 30.0], "elements": "Si O Si Si Si O O O O Si O O Si O O O O O Si O O Si O O Si Si O Si O Si O O O O Si O O Si O Si O O O Si Si O Si Si Si O Si O O O Si O O O O O O O O Si O O O O O Si O O O Hf Hf Hf Hf Hf Hf O Hf O Hf O O O O O Hf Hf O O O O Hf O O O Hf O O O O O Hf O O O O Hf Hf Hf Hf O O O O O O O O Hf O Hf O O O Hf O O O O Hf O O O O Hf O Hf O O Hf O O O O O Ta Ta O O Ta Pr O Ta O O O O O Ta O O Pr O O Ta O O", "tags": "11110110001110111110001100100110001001000111100100111100011001000011011112122121111121212221122221111212121121221211221111211221112211222222122211111111111111111111111111", "positions_angstrom": [[9.179, 8.708, 12.022], [9.746, 10.166, 11.682], [4.018, 8.55, 13.549], [2.485, 7.582, 9.721], [8.864, 7.868, 6.593], [0.241, 3.1, 14.835], [1.892, 6.868, 11.065], [5.533, 2.681, 6.931], [7.373, 4.471, 6.291], [2.384, 2.802, 9.146], [2.033, 1.535, 13.865], [9.263, 4.108, 10.522], [5.234, 4.743, 12.015], [10.433, 10.126, 8.822], [5.235, 10.357, 10.739], [8.733, 1.325, 9.95], [8.371, 8.209, 10.736], [3.292, 1.694, 9.949], [7.53, 7.519, 9.546], [9.747, 3.645, 5.642], [7.304, 3.575, 8.735], [9.928, 2.061, 6.022], [4.383, 10.062, 14.133], [9.971, 0.662, 14.299], [4.35, 5.27, 9.051], [6.373, 3.944, 7.441], [3.332, 8.896, 10.164], [0.784, 9.171, 7.809], [3.167, 4.187, 8.931], [1.439, 7.309, 12.594], [0.552, 4.447, 12.426], [6.188, 0.344, 5.912], [8.029, 0.079, 7.757], [1.421, 7.861, 8.495], [0.074, 3.511, 11.236], [2.064, 2.247, 7.683], [4.922, 0.519, 8.264], [6.332, 2.142, 11.867], [10.311, 8.581, 6.672], [8.949, 4.845, 6.423], [3.718, 6.763, 9.13], [2.479, 8.455, 13.085], [9.819, 8.868, 15.95], [8.448, 4.608, 9.257], [4.779, 1.058, 9.778], [1.906, 10.106, 7.126], [2.13, 1.106, 6.55], [9.073, 1.096, 11.506], [5.07, 1.144, 6.764], [5.334, 5.141, 7.782], [4.888, 8.796, 10.686], [4.926, 8.289, 12.221], [5.828, 2.157, 10.32], [7.663, 5.933, 9.727], [7.746, 10.481, 6.152], [3.649, 1.097, 5.966], [9.071, 6.394, 5.918], [5.13, 5.122, 10.454], [5.476, 5.837, 13.108], [9.815, 1.931, 7.651], [0.899, 1.515, 5.551], [5.13, 1.587, 12.831], [9.45, 4.824, 7.98], [9.256, 0.728, 8.59], [8.181, 7.773, 8.078], [7.981, 8.925, 5.712], [6.494, 3.701, 12.215], [7.641, 1.277, 12.228], [8.751, 1.072, 5.434], [0.73, 1.564, 14.88], [6.002, 8.043, 9.757], [1.117, 3.123, 10.068], [1.317, 8.263, 20.742], [6.568, 10.208, 23.97], [5.616, 6.594, 19.159], [8.318, 7.624, 22.871], [4.816, 2.373, 22.868], [3.045, 3.386, 20.212], [4.816, 7.622, 22.872], [-0.071, 7.796, 12.365], [6.468, 3.673, 20.275], [3.439, 2.231, 18.629], [8.617, 4.76, 17.729], [4.519, 7.679, 14.831], [1.315, 1.003, 24.339], [8.234, 2.774, 20.761], [10.071, 6.216, 22.391], [2.364, 4.595, 18.751], [10.068, 10.211, 23.97], [1.316, 7.623, 22.875], [10.064, 0.965, 22.386], [2.711, 9.89, 18.64], [9.738, 8.482, 18.542], [3.065, 0.96, 22.384], [10.067, 4.959, 23.972], [6.568, 3.486, 22.58], [1.315, 3.809, 24.396], [4.746, 4.873, 19.796], [9.994, 9.185, 20.425], [1.221, 2.592, 20.658], [8.251, 8.263, 20.832], [8.318, 9.06, 24.398], [0.296, 10.711, 19.203], [4.816, 1.001, 24.341], [6.8, 9.8, 20.478], [10.068, 8.741, 22.58], [9.035, 2.618, 18.205], [-0.278, 5.197, 18.848], [8.315, 1.002, 24.345], [3.23, 8.656, 20.186], [8.318, 2.373, 22.87], [3.067, 10.209, 23.969], [7.338, 1.846, 17.237], [1.317, 9.063, 24.399], [4.694, 10.115, 20.301], [0.997, 0.937, 16.337], [6.569, 0.959, 22.385], [3.066, 8.735, 22.583], [8.323, 10.442, 17.005], [3.763, 7.391, 18.704], [5.28, 1.247, 16.594], [4.476, 11.015, 18.49], [10.066, 3.493, 22.577], [1.014, 9.657, 17.346], [-0.058, 5.195, 16.291], [6.568, 8.736, 22.581], [8.314, 6.251, 24.342], [3.442, 7.546, 16.68], [8.601, 10.724, 20.393], [6.517, 11.029, 18.846], [4.817, 3.809, 24.394], [3.063, 6.208, 22.389], [9.882, 1.859, 19.917], [4.835, 2.556, 20.823], [6.564, 6.21, 22.386], [3.066, 3.486, 22.581], [4.815, 6.25, 24.344], [3.066, 4.957, 23.972], [8.318, 3.81, 24.398], [1.314, 2.375, 22.867], [6.185, 2.966, 18.462], [4.817, 9.06, 24.395], [6.567, 4.957, 23.97], [1.317, 6.252, 24.351], [7.462, 3.753, 16.351], [10.154, 2.151, 11.992], [4.137, 3.282, 14.997], [4.793, 9.344, 17.103], [1.167, 5.679, 17.723], [3.633, 2.494, 13.488], [8.842, 5.502, 14.05], [4.997, 7.678, 20.787], [8.679, 9.979, 14.922], [4.311, 3.997, 17.218], [5.352, 6.177, 17.099], [8.235, 8.454, 17.455], [1.406, 7.503, 17.784], [8.221, 6.638, 16.914], [6.848, 8.363, 18.73], [2.319, 9.026, 16.028], [1.344, 6.305, 13.868], [5.58, 10.101, 15.589], [2.695, 5.658, 16.406], [8.288, 8.876, 13.378], [6.68, 6.208, 14.981], [3.779, 3.924, 12.295], [7.145, 0.713, 15.033], [0.025, 4.944, 14.277], [7.02, 8.693, 15.656], [7.309, 5.291, 19.216]]}, "notes_on_the_results": {"known_limit": "Where our DFT code holds a lanthanide's 4f shell in the core, it uses pslibrary's PAW files with an added f projector. That projector was set by agreement with VASP, so a repeat in VASP isn't wholly independent. "}, "run_times": ["melt and quench of 2 cells with the learned potential PET-MAD, 64 runs (170 atoms): 3,091 to 5,997 s each on 4 vCPUs (AMD EPYC, Intel Xeon).", "r²SCAN relaxation in our DFT code, 128 runs (170 atoms): 136 to 836 s each on 16 vCPUs (AMD EPYC, Intel Xeon).", "HSE06 single point in our DFT code, 4 runs (170 atoms): 491 to 578 s each on 16 vCPUs (AMD EPYC)."]}